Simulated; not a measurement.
{"formula": "VMnSi", "space_group": "P-62m", "property": "Bader charges", "method": {"name": "r²SCAN, with Bader's analysis of the density", "program": "our DFT code", "known_error": "In our tests on over 100 crystals, our DFT code's and VASP's mean charges of an element differed by 0.01 e in the median, and by about 0.3 e at most, in perchlorates, where our DFT code's match a calculation with all the electrons."}, "notes": ["Sites are numbered by element in the order of the structure's list, and are given only where an element's atoms differ by 0.05 e or more.", "A Bader charge is not an oxidation state: in a salt it's usually smaller, and in an alloy it also counts how the atoms share the space.", "Our own script averages the atoms' charges, and gives any maximum of the density on a bond between two like atoms of a non-metal or metalloid to those atoms.", "Electrons between the atoms, as in an electride, count as an atom's unless the density has a maximum there.", "The remaining notes are on the crystal's structure and ground state.", "A non-collinear magnetic order, of which none was calculated, may be lower.", "r²SCAN can give a metal moments that are too large, or that the real one lacks, and can choose the wrong order."], "caution": "The crystal's structure or ground state is in some doubt; see the notes after the results.", "structure": {"cell": {"a": 6.351, "c": 3.284}, "sites": [["V", "3f", 0.4073, 0, 0], ["Mn", "3g", 0.7423, 0, 0.5], ["Si", "1a", 0, 0, 0], ["Si", "2d", "1/3", "2/3", 0.5]], "relaxed_in": "r²SCAN", "starting_structure": "a calculated one from the Alexandria database"}, "values": {"mean_charges_e": {"V": 0.97, "Mn": 0.06, "Si": -1.04}, "charges_of_unlike_sites_e": {"Si1": -0.85, "Si2": -1.13}, "mean_basin_volumes_Å3": {"V": 10.5, "Mn": 11.9, "Si": 15.8}}, "ground_state": {"method": "r²SCAN", "program": "our DFT code", "energy_above_hull_meV_per_atom": 41, "magnetic_order": "antiferromagnetic"}, "notes_on_the_results": {"notes": ["The remaining notes are on the crystal's structure and ground state.", "In its magnetic order, a distortion strains the crystal by up to 0.2% and shifts atoms by up to 0.02 Å, which is averaged out in the structure that is given."]}, "run_times": {"this_property": ["Our DFT code, r²SCAN single point with Bader charges (18 atoms, 396 k-points, spin-polarised): 1.9 min on 16 vCPUs (AMD EPYC)."]}}